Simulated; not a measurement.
{"formula": "TiCu2Zn3", "space_group": "P4/mmm", "property": "magnetic moments under pressure", "method": {"name": "r²SCAN, from cells of slightly less and more volume with the shape and atoms relaxed, at 0 K", "program": "dft", "known_error": "In our tests of r²SCAN on three strongly magnetic metals, the net moment's fall with pressure was within 12% of the measured one in two of them, but three times too small in YFe₂, and in 29 crystals whose d ln m/d ln V was 1 or more, another meta-GGA found no magnetic order in half, and typically differed by a factor of two in the rest."}, "notes": ["The remaining notes are on the crystal's structure and ground state.", "r²SCAN can give a metal moments that are too large, or that the real one lacks, and can choose the wrong order."], "caution": "The crystal's structure or ground state is in some doubt; see the notes after the results.", "structure": {"cell": {"a": 2.839, "c": 9.987}, "sites": [["Ti", "1a", 0, 0, 0], ["Cu", "2g", 0, 0, 0.3451], ["Zn", "1d", 0.5, 0.5, 0.5], ["Zn", "2h", 0.5, 0.5, 0.1913]], "relaxed_in": "r²SCAN", "starting_structure": "a calculated one from the Alexandria database"}, "values": {"log_moment_slope_with_log_volume": 0.77, "hydrostatic_bulk_modulus_GPa": 127}, "ground_state": {"method": "r²SCAN", "program": "dft", "energy_above_hull_meV_per_atom": 22, "magnetic_order": "antiferromagnetic", "kind_of_order_is_decided_in_this_method": false}, "notes_on_the_results": {"notes": ["With 2% less and more volume (steps of 0.02 in ln V), and the shape and atoms relaxed, in the same magnetic order, the pressure changes by +2.66 and −2.42 GPa, which is a bulk modulus of 127 GPa. Each 1% of volume changes a by 0.34% and c by 0.32%.", "The integral of the spin density's size, which is 0.18 μB per atom, changes by −1.49% when squeezed and by +1.59% when stretched, so d ln m/d ln V is 0.77.", "The remaining notes are on the crystal's structure and ground state.", "The magnetic order is undecided, since the lowest states are too close to rank with confidence."]}, "run_times": {"this_property": ["r²SCAN relaxation in a fixed cell, 7 runs (12 atoms, 576 k-points, spin-polarised): from 9 s (1 step) to 31 s (3 steps) on 16 vCPUs, summing to 2.0 min."]}}